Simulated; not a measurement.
{"formula": "PtTi4S8", "space_group": "C2/m", "property": "relaxed structure and formation energy", "method": {"name": "r²SCAN", "program": "dft", "known_error": "On compounds other than oxides and halides in our tests, it missed measured formation enthalpies by 0.06 eV per atom and volumes by 1.6% on average. Its competing phases and elements may have used any of our builds. Put on one zero, their energies agreed within 0.13 meV per atom in nine of ten, but about one magnetic run in fifty ended in another state."}, "notes": ["A learned potential took the relaxation's first steps, and DFT finished it. No distortion of lower symmetry was looked for, except any that an order of spins or orbitals brings, so the crystal may be unstable against one.", "The values with spin–orbit coupling rest on a further run, with no atom moved. All the others leave it out.", "The hull is built from a list of measured and predicted phases of these elements, in the same method. Most of those were relaxed by a learned potential and then loosely by DFT, which in a few left the potential's cell as it was.", "In our tests the cohesive energies of 22 transition metals missed by 0.4 eV per atom on average, and a compound carries its elements' errors in proportion.", "The states at the Fermi level are averaged over about 0.1 eV.", "A label such as Ti1 counts that element's sites, in the structure's order.", "The formation energy is relative to fcc Pt, ω-Ti (lower in r²SCAN than its usual form) and orthorhombic S₈.", "Our list of phases has no other structure of this formula, so none was compared."], "values": {"formation_energy_eV_per_atom": -1.37, "energy_above_hull_meV_per_atom": 37, "cohesive_energy_eV_per_atom": 5.07, "band_gap_eV": 0.0, "states_at_fermi_level_per_eV_per_atom": 0.24, "unenhanced_sommerfeld_coefficient_mJ_per_K2_per_mol_of_atoms": 0.56, "density_g_per_cm3": 4.52, "volume_Å3_per_atom": 18.17, "magnetic_order": "none", "formation_energy_with_spin_orbit_eV_per_atom": -1.367, "band_gap_with_spin_orbit_eV": 0.0, "states_at_fermi_level_with_spin_orbit_per_eV_per_atom": 0.24, "dimensions_of_bonding": 3, "is_polar": false, "nearest_neighbours_Å": {"Ti–S": 2.39, "Pt–S": 2.46}, "neighbours": {"Pt": "6 S (2 at 2.46 and 4 at 2.48 Å) and 2 Ti at 3.01 Å [PtS₆ octahedron, angles 87 to 93°]", "Ti1": "6 S (2 at 2.40, 2 at 2.44 and 2 at 2.45 Å) [TiS₆ octahedron, angles 86 to 93°]", "Ti2": "6 S at 2.39 to 2.49 Å and 1 Pt at 3.01 Å [TiS₆ octahedron]", "S1": "3 Ti (2 at 2.45 and 1 at 2.47 Å) and 1 Pt at 2.46 Å", "S2": "3 Ti (1 at 2.39 and 2 at 2.40 Å)", "S3": "3 Ti (1 at 2.41, 1 at 2.44 and 1 at 2.49 Å) and 1 Pt at 2.48 Å"}, "shortest_distances_of_other_pairs_Å": {"Ti–Ti": 3.31}, "lowest_mixture_of_other_formulas": [{"formula": "Ti7S12", "space_group": "P-1", "share_of_atoms": 0.731, "formation_energy_eV_per_atom": -1.574, "structure_is_from": "the Materials Project"}, {"formula": "PtS", "space_group": "P4_2/mmc", "share_of_atoms": 0.154, "formation_energy_eV_per_atom": -0.546, "structure_is_from": "the Materials Project"}, {"formula": "TiS2", "space_group": "P-3m1", "share_of_atoms": 0.115, "formation_energy_eV_per_atom": -1.498, "structure_is_from": "the Materials Project"}], "energy_above_that_mixture_meV_per_atom": 37}, "structure": {"cell": {"a": 11.62, "b": 6.881, "c": 8.194, "beta": 133.85}, "sites": [["Pt", "2a", 0, 0, 0], ["Ti", "4h", 0, 0.2598, 0.5], ["Ti", "4i", 0.2606, 0, 0.0036], ["S", "4i", 0.0308, 0, 0.3284], ["S", "4i", 0.4592, 0, 0.6686], ["S", "8j", 0.212, 0.2477, 0.1713]], "relaxed_in": "r²SCAN", "before_relaxation": {"source": "a guess, made by putting other elements into another crystal's structure, and relaxing or resizing it with learned potentials", "space_group": "C2/m", "cell": {"a": 11.565, "b": 6.856, "c": 8.205, "beta": 134}, "sites": [["Pt", "2a", 0, 0, 0], ["Ti", "4h", 0, 0.2605, 0.5], ["Ti", "4i", 0.2562, 0, 0.0051], ["S", "4i", 0.0354, 0, 0.3337], ["S", "4i", 0.4591, 0, 0.6694], ["S", "8j", 0.2116, 0.251, 0.1704]]}}, "notes_on_the_results": {"notes": ["Through its 6 S, Pt shares faces with 2 Ti, and corners with 12 Ti. Through its 6 S, Ti1 shares edges with 6 Ti, and corners with 4 Pt. Through its 6 S, Ti2 shares a face with 1 Pt, edges with 6 Ti, and corners with 2 Pt.", "The relaxed crystal is itself among the listed phases, one built by analogy with a form of NiTi₄S₈.", "No lower state came from starting with parallel spins."]}, "run_times": {"relaxation_and_ground_state": ["The learned potential PET-MAD, first guess at the structure, which DFT may not use (13 atoms): 13 s on 4 vCPUs (AMD EPYC).", "r²SCAN single point, 2 runs (13 atoms): 12 s (144 k-points, light settings) and 14 s (45 k-points, spin-polarised) on 4 vCPUs (AMD EPYC).", "r²SCAN single point, 3 runs (13 atoms): from 9 s to 9 s (both of those: 144 k-points, spin-polarised, light settings) on 16 vCPUs (AMD EPYC), summing to 27 s.", "r²SCAN relaxation (13 atoms, 180 k-points, 6 steps): 13 s on 16 vCPUs (AMD EPYC).", "r²SCAN single point with band energies (13 atoms, 192 k-points, bands at 242 k-points): 18 s on 16 vCPUs (AMD EPYC).", "r²SCAN single point with density of states (13 atoms, 100 k-points, 800-point k-mesh for the density of states): 10 s on 16 vCPUs (AMD EPYC).", "r²SCAN+SOC single point with density of states (13 atoms, 100 k-points, 800-point k-mesh for the density of states): 36 s on 16 vCPUs (AMD EPYC).", "Together these used 30 vCPU-minutes."]}}